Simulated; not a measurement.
{"formula": "Sc3O3(AsO4)", "space_group": "R3m", "property": "refractive index and optical absorption", "method": {"name": "r²SCAN by independent particles, moved to HSE06's gap, without excitons, local fields, phonons or spin–orbit coupling", "program": "dft", "known_error": "In our tests on 54 crystals with direct gaps over 1.2 eV, it missed the refractive index measured below the gap by 3% on average, while Abbe numbers were about a quarter too high, and absorption near the edge was often only half the measured."}, "notes": ["The onsets share the error of HSE06's gap. In our tests on 19 crystals other than halides to which it gave over 6 eV, HSE06 missed the measured gap, mostly an edge of absorption, by 0.65 eV on average, and was usually too narrow.", "Coordinates of k are in the reciprocal axes of the conventional cell.", "The remaining notes are on the crystal's structure and ground state.", "The gap in r²SCAN is typically 20 to 30% too narrow, by our tests."], "values": {"refractive_index_at_long_wavelengths": 1.81, "electronic_permittivity": 3.28, "refractive_index_at_589_nm": 1.84, "birefringence_at_long_wavelengths": 0.007, "birefringence_at_589_nm": 0.007, "abbe_number": 45, "onset_of_direct_absorption_at_1_per_μm_eV": 6.45, "onset_above_band_gap_eV": 0.2, "onset_of_direct_absorption_at_10_per_μm_eV": 6.83, "direct_absorption_at_589_nm_per_μm": 0, "efficiency_of_an_ideal_solar_cell_0.5_μm_thick_by_direct_absorption_percent": 0.0}, "structure": {"cell": {"a": 8.367, "c": 7.399}, "sites": [["Sc", "9b", 0.1306, 0.8694, 0], ["As", "3a", 0, 0, 0.6023], ["O", "3a", 0, 0, 0.8345], ["O", "9b", 0.2071, 0.7929, 0.7722], ["O", "9b", 0.223, 0.777, 0.2047]], "relaxed_in": "r²SCAN", "starting_structure": "a calculated one, made by putting other elements into a structure from the Materials Project or the Crystallography Open Database and relaxing it with the learned potential PET-OMat"}, "ground_state": {"method": "r²SCAN", "program": "dft", "energy_above_hull_meV_per_atom": 61, "magnetic_order": "none"}, "notes_on_the_results": {"notes": ["Every transition is moved up by 1.31 eV, which makes the least direct gap 6.44 eV, as in HSE06. The band gap in HSE06 is 6.25 eV, and without phonons nothing is absorbed between the two.", "The transition across r²SCAN's least direct gap, at a point near k = (0.11, 0, 0.89), is weak: its Kane energy 2|p|²/m is 0.13 eV, as a mean over polarisations (0.19 across c and 0.00 along c). The first transition at that point whose mean Kane energy is 1 eV or more lies 1.45 eV higher.", "Some polarisation reaches 1 per μm at 6.44 eV, and at 6.53 eV all of them do, a spread of 0.09 eV. By axis, it is first reached at 6.44 eV across c and 6.53 eV along c.", "Up to 13 eV, the mean ε₂, smoothed by 0.1 eV, has peaks of 5.4 at 8.9 eV and 4.8 at 10.4 eV.", "The remaining notes are on the crystal's structure and ground state.", "Another structure of this formula, one from Alexandria in space group C222_1, lies 43 meV per atom below the crystal."]}, "run_times": {"this_property": ["HSE06 single point with band energies (11 atoms, 54 k-points, bands at 5 k-points): 15 s on 16 vCPUs (AMD EPYC).", "r²SCAN single point with independent-particle optics (11 atoms, 5×5×5 k-mesh, 93 bands, k·p interpolation between the k-points): 41 s on 4 vCPUs (AMD EPYC).", "r²SCAN single point with independent-particle optics (11 atoms, 5×5×5 k-mesh, 1 k-point for the optics, 37 empty bands): 15 s on 4 vCPUs (AMD EPYC).", "Together these used 7.7 vCPU-minutes."]}}